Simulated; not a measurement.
{"material": "Ag(001) on Mg-ended KMgF₃(001) (cubic perovskite structure)", "family": "metal films on oxides and halides", "design": {"metal": "Ag(001)", "substrate": "KMgF3(001):Mg"}, "interface": "Ag(001) on Mg-ended KMgF₃(001) (cubic perovskite structure)", "metal_structure": "fcc", "model": "A clean film on a clean face, at 0 K. It is strained to a common cell with at least six of its atoms to a layer, and never to a smaller one or a multiple of that, even where the two lattices match, so it usually meets the face at many different sites. The work of adhesion is the work to part them, or twice the metal's surface energy if that is less. The contact angle follows from it by the Young–Dupré equation.", "method": "r²SCAN+rVV10 with PAW at 450 eV, in the DFT code. The learned potential PET-MAD searched for the face's reconstruction and the film's placing, and DFT relaxed the lowest that it found, with the ceramic's lower half held and the film's outer layers rigid. There is no dipole correction. Each material's crystal and surface energy, and an insulator's band edges, were calculated once beforehand, and aren't among this design's timed runs.", "check_against_measurements": {"summary": "The work of adhesion was compared with published wetting, mostly read at second hand (Harding 1970, Ogino 1973, Li 1992, Gladkikh 2015, and others). Nearly all is of liquid drops, whose works were divided by 0.78, the median ratio of the liquids' measured tensions to the calculated surface energies. On 46 pairs, changes were 0.73 J/m² off, against 0.84 for predicting none, but changes of substrate alone were no better than predicting none, and Fe, Co and Ni on silica came out about 1 J/m² too low. So the least change is supported only for a change of metal. A single contact angle, fitted to all pairs, does better, at 0.60. Pairs that reacted in the laboratory were left out, though some are allowed here, such as Ti on MgO. The angle was not scored, and the height and the barrier are unchecked. Three pairs that were found later, on Y₂O₃ and BaTiO₃, were missed by 0.4 to 0.6 J/m², and leave those figures nearly as they are. Only 16 of the listed crystals were compared, so the rest are unchecked, as are films of Sb, Bi and compounds.", "properties": {"work of adhesion": {"bar": "missed, with an error in a change of 0.73 J/m² where at most 0.45 was allowed, and 73% of signs right where 80% were needed", "least_change_taken_as_resolved": "0.8 J/m²"}}, "failed": {"a work of adhesion's change between two substrates": "an error in a change of 0.68 J/m², against a bar of 0.45 and 0.60 for predicting no change"}}, "known_limit": "The work to part is the strained film's, while the metal's surface energy is the unstrained one. The contact angle, the cap on the work of adhesion and any interface energy therefore mix the two, and may be biased where the strain changes the film's area by over 5%, as it does in this cell. The size of that bias wasn't calculated.", "warnings": ["This face's ending names its highest atoms, or an ionic crystal's highest cation, which needn't make up its whole outer plane."], "work_of_adhesion_J_per_m2": 0.47, "work_to_part_J_per_m2": 0.47, "work_to_part_before_sides_relax_J_per_m2": 0.49, "work_to_part_by_PET_MAD_J_per_m2": 0.23, "given_back_as_sides_relax_J_per_m2": {"film": 0.01, "ceramic": 0.01}, "contact_angle_degrees": 129, "metal_surface_energy_J_per_m2": 1.29, "ceramic_surface_energy_mean_of_both_faces_J_per_m2": 0.71, "first_layer_above_highest_ceramic_atom_angstrom": 2.71, "first_layer_to_nearest_ceramic_atom": {"Ag–K": {"least_angstrom": 4.77, "mean_angstrom": 5.03, "film_atoms": 9, "film_atoms_near_the_least": 5, "near_means_within_angstrom": 0.35}, "Ag–F": {"least_angstrom": 2.74, "mean_angstrom": 2.96, "film_atoms": 9, "film_atoms_near_the_least": 8, "near_means_within_angstrom": 0.35}, "Ag–Mg": {"least_angstrom": 2.96, "mean_angstrom": 3.21, "film_atoms": 9, "film_atoms_near_the_least": 7, "near_means_within_angstrom": 0.35}}, "in_the_top_angstrom_of_a_cell_of_the_bare_face": "2 F and 1 Mg", "area_angstrom2": 78.5, "film_principal_strains": [0.0248, 0.0248], "angle_as_laid_between_film_shortest_in_plane_bond_and_face_shortest_repeat_degrees": 26.6, "k_mesh": [3, 3, 1], "electron_barrier_with_HSE06_edges_eV": 4.18, "ceramic_HSE06_gap_on_its_mesh_eV": 9.72, "barrier_range_over_the_middle_atoms_eV": 0.11, "barrier_definition": "The bulk's HSE06 conduction edge, lined up on the electrostatic potential at the slab's middle atoms, less the slab's r²SCAN+rVV10 Fermi level. The range is the span of those atoms' line-ups. That span is between single sites of a thin, relaxed slab, and isn't the mean's error. In 173 test designs the innermost atoms alone moved the mean by at most about 0.25 eV.", "bulk_HSE06_and_r2SCAN_edges_seconds_on_16_CPUs": 21, "crystals": ["KMgF₃ is indexed in Pm-3m, with a = 3.962 Å, as DFT relaxed it. It started from the Crystallography Open Database's entry 9006966, which PET-MAD relaxed first."], "structure_relaxed_by_PET_MAD": {"cell_angstrom": [[3.962, 7.924, 0.0], [-7.924, 3.962, 0.0], [0.0, 0.0, 29.762]], "elements": ["K", "K", "K", "K", "K", "F", "F", "F", "F", "F", "Mg", "Mg", "Mg", "Mg", "Mg", "F", "F", "F", "F", "F", "F", "F", "F", "F", "F", "K", "K", "K", "K", "K", "F", "F", "F", "F", "F", "Mg", "Mg", "Mg", "Mg", "Mg", "F", "F", "F", "F", "F", "F", "F", "F", "F", "F", "K", "K", "K", "K", "K", "F", "F", "F", "F", "F", "Mg", "Mg", "Mg", "Mg", "Mg", "F", "F", "F", "F", "F", "F", "F", "F", "F", "F", "Ag", "Ag", "Ag", "Ag", "Ag", "Ag", "Ag", "Ag", "Ag", "Ag", "Ag", "Ag", "Ag", "Ag", "Ag", "Ag", "Ag", "Ag", "Ag", "Ag", "Ag", "Ag", "Ag", "Ag", "Ag", "Ag", "Ag", "Ag", "Ag", "Ag", "Ag", "Ag", "Ag", "Ag", "Ag", "Ag"], "positions_angstrom": [[-3.962, 3.962, 5.567], [-3.962, 7.924, 5.567], [-7.924, 3.962, 5.567], [0.0, 3.962, 5.567], [0.0, 7.924, 5.567], [-1.981, 5.943, 5.5], [-1.981, 9.905, 5.5], [-5.943, 5.943, 5.5], [1.981, 5.943, 5.5], [-1.981, 1.981, 5.5], [-1.981, 5.943, 7.466], [-1.981, 9.906, 7.466], [-5.943, 5.943, 7.466], [1.981, 5.943, 7.466], [-1.981, 1.981, 7.466], [-3.962, 5.943, 7.494], [-3.962, 9.905, 7.494], [0.0, 1.981, 7.494], [0.0, 5.943, 7.494], [-3.962, 1.981, 7.494], [-1.981, 3.962, 7.494], [-1.981, 7.924, 7.494], [-5.943, 3.962, 7.494], [1.981, 3.962, 7.494], [1.981, 7.924, 7.494], [-3.962, 3.962, 9.465], [-3.962, 7.924, 9.465], [0.0, 0.0, 9.465], [0.0, 3.962, 9.465], [0.0, 7.924, 9.465], [-1.981, 5.943, 9.465], [-1.981, 9.905, 9.465], [-5.943, 5.943, 9.465], [1.981, 5.943, 9.465], [-1.981, 1.981, 9.465], [-1.98, 5.944, 11.442], [-1.977, 9.909, 11.444], [-5.944, 5.946, 11.445], [1.985, 5.942, 11.443], [-1.981, 1.98, 11.444], [-3.964, 5.945, 11.483], [-3.958, 9.906, 11.482], [-0.001, 1.981, 11.486], [0.002, 5.942, 11.484], [-3.96, 1.981, 11.481], [-1.982, 3.96, 11.484], [-1.98, 7.926, 11.486], [-5.943, 3.966, 11.485], [1.981, 3.962, 11.482], [1.982, 7.922, 11.485], [-3.959, 3.97, 13.462], [-3.949, 7.924, 13.461], [-7.919, 3.962, 13.464], [-0.006, 3.964, 13.462], [0.002, 7.915, 13.461], [-1.987, 5.938, 13.45], [-1.97, 9.922, 13.462], [-5.953, 5.951, 13.47], [1.998, 5.935, 13.46], [-1.984, 1.969, 13.466], [-1.978, 5.946, 15.393], [-1.963, 9.906, 15.403], [-5.945, 5.962, 15.412], [1.988, 5.933, 15.398], [-1.992, 1.974, 15.406], [-3.964, 5.997, 15.507], [-3.942, 9.896, 15.518], [-0.012, 1.984, 15.534], [0.005, 5.908, 15.475], [-3.958, 1.968, 15.552], [-2.027, 3.958, 15.496], [-1.939, 7.927, 15.481], [-5.924, 3.978, 15.53], [1.97, 3.967, 15.555], [1.986, 7.907, 15.525], [-4.409, 13.846, 18.208], [-1.823, 12.431, 18.213], [-7.059, 15.173, 18.194], [-5.81, 11.258, 18.229], [-3.232, 9.852, 18.236], [-8.486, 12.525, 18.181], [-3.122, 16.512, 18.196], [-0.475, 15.083, 18.176], [-5.763, 17.79, 18.374], [-5.084, 15.782, 20.207], [-2.453, 14.48, 20.163], [0.136, 13.137, 20.204], [-6.451, 13.204, 20.173], [-3.812, 11.854, 20.2], [-1.168, 10.506, 20.178], [-7.736, 10.563, 20.207], [-5.15, 9.196, 20.186], [-2.51, 7.908, 20.204], [-4.463, 13.827, 22.224], [-1.822, 12.507, 22.224], [-7.104, 15.148, 22.224], [-5.784, 11.186, 22.224], [-3.142, 9.865, 22.224], [-8.425, 12.507, 22.224], [-3.142, 16.469, 22.224], [-0.501, 15.148, 22.224], [-5.784, 17.79, 22.224], [-5.123, 15.808, 24.262], [-2.482, 14.488, 24.262], [0.159, 13.167, 24.262], [-6.444, 13.167, 24.262], [-3.803, 11.846, 24.262], [-1.161, 10.526, 24.262], [-7.765, 10.526, 24.262], [-5.123, 9.205, 24.262], [-2.482, 7.884, 24.262]]}, "structure_relaxed_by_DFT": {"cell_angstrom": [[3.962, 7.924, 0.0], [-7.924, 3.962, 0.0], [0.0, 0.0, 29.762]], "elements": ["K", "K", "K", "K", "K", "F", "F", "F", "F", "F", "Mg", "Mg", "Mg", "Mg", "Mg", "F", "F", "F", "F", "F", "F", "F", "F", "F", "F", "K", "K", "K", "K", "K", "F", "F", "F", "F", "F", "Mg", "Mg", "Mg", "Mg", "Mg", "F", "F", "F", "F", "F", "F", "F", "F", "F", "F", "K", "K", "K", "K", "K", "F", "F", "F", "F", "F", "Mg", "Mg", "Mg", "Mg", "Mg", "F", "F", "F", "F", "F", "F", "F", "F", "F", "F", "Ag", "Ag", "Ag", "Ag", "Ag", "Ag", "Ag", "Ag", "Ag", "Ag", "Ag", "Ag", "Ag", "Ag", "Ag", "Ag", "Ag", "Ag", "Ag", "Ag", "Ag", "Ag", "Ag", "Ag", "Ag", "Ag", "Ag", "Ag", "Ag", "Ag", "Ag", "Ag", "Ag", "Ag", "Ag", "Ag"], "positions_angstrom": [[-3.962, 3.962, 5.567], [-3.962, 7.924, 5.567], [-7.924, 3.962, 5.567], [0.0, 3.962, 5.567], [0.0, 7.924, 5.567], [-1.981, 5.943, 5.5], [-1.981, 9.905, 5.5], [-5.943, 5.943, 5.5], [1.981, 5.943, 5.5], [-1.981, 1.981, 5.5], [-1.981, 5.943, 7.466], [-1.981, 9.906, 7.466], [-5.943, 5.943, 7.466], [1.981, 5.943, 7.466], [-1.981, 1.981, 7.466], [-3.962, 5.943, 7.494], [-3.962, 9.905, 7.494], [0.0, 1.981, 7.494], [0.0, 5.943, 7.494], [-3.962, 1.981, 7.494], [-1.981, 3.962, 7.494], [-1.981, 7.924, 7.494], [-5.943, 3.962, 7.494], [1.981, 3.962, 7.494], [1.981, 7.924, 7.494], [-3.962, 3.962, 9.465], [-3.962, 7.924, 9.465], [0.0, 0.0, 9.465], [0.0, 3.962, 9.465], [0.0, 7.924, 9.465], [-1.981, 5.943, 9.465], [-1.981, 9.905, 9.465], [-5.943, 5.943, 9.465], [1.981, 5.943, 9.465], [-1.981, 1.981, 9.465], [-1.982, 5.943, 11.442], [-1.979, 9.908, 11.445], [-5.946, 5.945, 11.446], [1.984, 5.942, 11.444], [-1.982, 1.978, 11.446], [-3.965, 5.945, 11.467], [-3.959, 9.906, 11.465], [-0.002, 1.981, 11.466], [0.002, 5.942, 11.468], [-3.961, 1.981, 11.467], [-1.982, 3.96, 11.467], [-1.98, 7.926, 11.468], [-5.943, 3.965, 11.466], [1.981, 3.962, 11.467], [1.982, 7.922, 11.466], [-3.962, 3.969, 13.473], [-3.954, 7.926, 13.471], [-7.922, 3.961, 13.477], [-0.009, 3.963, 13.472], [0.0, 7.916, 13.472], [-1.988, 5.94, 13.427], [-1.975, 9.925, 13.44], [-5.96, 5.948, 13.445], [1.999, 5.94, 13.44], [-1.98, 1.964, 13.444], [-1.982, 5.945, 15.371], [-1.969, 9.907, 15.387], [-5.947, 5.956, 15.393], [1.985, 5.934, 15.386], [-1.99, 1.975, 15.392], [-3.968, 5.979, 15.452], [-3.95, 9.902, 15.479], [-0.009, 1.983, 15.496], [0.003, 5.92, 15.43], [-3.96, 1.972, 15.488], [-2.013, 3.957, 15.446], [-1.955, 7.928, 15.435], [-5.932, 3.974, 15.488], [1.974, 3.964, 15.497], [1.984, 7.913, 15.49], [-4.433, 13.835, 18.201], [-1.824, 12.459, 18.209], [-7.073, 15.161, 18.184], [-5.8, 11.224, 18.218], [-3.195, 9.856, 18.23], [-8.469, 12.515, 18.168], [-3.137, 16.499, 18.18], [-0.488, 15.101, 18.168], [-5.771, 17.788, 18.329], [-5.101, 15.787, 20.165], [-2.466, 14.486, 20.126], [0.14, 13.149, 20.162], [-6.452, 13.187, 20.131], [-3.81, 11.851, 20.165], [-1.161, 10.511, 20.138], [-7.746, 10.548, 20.164], [-5.144, 9.194, 20.14], [-2.5, 7.899, 20.161], [-4.464, 13.827, 22.136], [-1.823, 12.506, 22.136], [-7.106, 15.148, 22.136], [-5.785, 11.186, 22.136], [-3.144, 9.865, 22.136], [-8.426, 12.506, 22.136], [-3.144, 16.468, 22.136], [-0.502, 15.148, 22.136], [-5.785, 17.789, 22.136], [-5.125, 15.808, 24.174], [-2.483, 14.487, 24.174], [0.158, 13.167, 24.174], [-6.445, 13.167, 24.174], [-3.804, 11.846, 24.174], [-1.163, 10.525, 24.174], [-7.766, 10.525, 24.174], [-5.125, 9.204, 24.174], [-2.483, 7.884, 24.174]]}, "run_times": ["search of a film's placings with PET-MAD (111 atoms): 58 s on 16 vCPUs (AMD EPYC).", "r²SCAN+rVV10 relaxation of a slab, 5 runs (36 to 111 atoms): 51 to 185 s each on 16 vCPUs (AMD EPYC, Intel Xeon).", "r²SCAN+rVV10 levels of a slab (111 atoms): 63 s on 16 vCPUs (AMD EPYC)."]}